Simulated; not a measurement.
{"formula": "CeZnIn", "space_group": "P6_3/mmc", "property": "relaxed structure and formation energy", "method": {"name": "r²SCAN", "program": "dft", "known_error": "On alloys and other crystals with few anions or none in our tests, it missed measured formation enthalpies by 0.05 eV per atom and volumes by 1.5% on average."}, "notes": ["A learned potential took the relaxation's first steps, and DFT finished it. No distortion of lower symmetry was looked for, except any that an order of spins or orbitals brings, so the crystal may be unstable against one.", "The hull is built from a list of measured and predicted phases of these elements, in the same method. Most of those were relaxed by a learned potential and then loosely by DFT, which in a few left the potential's cell as it was.", "The states at the Fermi level are averaged over about 0.1 eV.", "The formation energy is relative to fcc Ce, hcp Zn and tetragonal In.", "A real form can lie above another if it is made at high pressure or temperature. DFT can also misrank two forms, as r²SCAN puts rutile above anatase, and hcp Co above bcc.", "r²SCAN leaves the 4f electron of trivalent Ce at the Fermi level, which can make an insulator a metal. A partly filled 4f shell has several states in r²SCAN, and a calculation can end in one that is up to 0.1 eV per atom above the lowest.", "r²SCAN can give a metal moments that are too large, or that the real one lacks, and can choose the wrong order.", "The moment on Ce is the spin alone, without the orbital moment, which opposes the spin and is usually larger."], "structure": {"cell": {"a": 4.74, "c": 7.672}, "sites": [["Ce", "2a", 0, 0, 0], ["Zn", "2c", "1/3", "2/3", 0.25], ["In", "2d", "1/3", "2/3", 0.75]], "relaxed_in": "r²SCAN", "before_relaxation": {"source": "a calculated one from the Materials Project", "space_group": "P6_3/mmc", "cell": {"a": 4.767, "c": 7.366}, "sites": [["Ce", "2a", 0, 0, 0], ["Zn", "2c", "1/3", "2/3", 0.25], ["In", "2d", "1/3", "2/3", 0.75]]}}, "values": {"formation_energy_eV_per_atom": -0.501, "energy_above_hull_meV_per_atom": 37, "cohesive_energy_eV_per_atom": 3.12, "band_gap_eV": 0.0, "states_at_fermi_level_per_eV_per_atom": 0.38, "unenhanced_sommerfeld_coefficient_mJ_per_K2_per_mol_of_atoms": 0.9, "density_g_per_cm3": 7.13, "volume_Å3_per_atom": 24.88, "magnetic_order": "antiferromagnetic", "kind_of_order_is_decided_in_this_method": true, "net_moment_μB_per_formula_unit": 0.0, "dimensions_of_bonding": 3, "is_polar": false, "nearest_neighbours_Å": {"Zn–In": 2.74, "Ce–In": 3.34}, "neighbours": {"Ce": "6 In at 3.34 Å, 6 Zn at 3.34 Å and 2 Ce at 3.84 Å", "Zn": "3 In at 2.74 Å and 6 Ce at 3.34 Å", "In": "3 Zn at 2.74 Å and 6 Ce at 3.34 Å"}, "lowest_mixture_of_other_formulas": [{"formula": "Ce3In5", "space_group": "Cmcm", "share_of_atoms": 0.533, "formation_energy_eV_per_atom": -0.597, "structure_is_by_analogy": true}, {"formula": "CeZn2", "space_group": "Imma", "share_of_atoms": 0.3, "formation_energy_eV_per_atom": -0.351, "structure_is_from": "the Materials Project"}, {"formula": "CeZn4", "space_group": "Cmcm", "share_of_atoms": 0.167, "formation_energy_eV_per_atom": -0.331, "structure_is_by_analogy": true}], "energy_above_that_mixture_meV_per_atom": -22}, "notes_on_the_results": {"notes": ["The crystal lies 37 meV per atom above another structure of this formula, one from OQMD in space group P6_3mc. That structure has a formation energy of −0.538 eV per atom and 24.9 Å³ per atom, and is listed with 6 atoms in its primitive cell. On its own mesh of k-points, that structure's gap is zero in r²SCAN.", "The relaxed crystal is itself among the listed phases, one from the Materials Project, and the Materials Project or the COD lists a sample in its space group."]}, "run_times": {"relaxation_and_ground_state": ["r²SCAN single point, 10 runs: from 17 s (6 atoms, 405 k-points, light settings) to 3.3 min (6 atoms, 405 k-points, spin-polarised, light settings) on 4 vCPUs (AMD EPYC), summing to 14 min.", "r²SCAN single point, 4 runs (12 atoms, spin-polarised): from 39 s (250 k-points, light settings) to 2.3 min (378 k-points) on 16 vCPUs (AMD EPYC), summing to 5.7 min.", "r²SCAN relaxation, 2 runs (6 atoms, spin-polarised): 31 s (320 k-points, 3 steps) and 94 s (384 k-points, 8 steps) on 16 vCPUs (AMD EPYC).", "r²SCAN single point with band energies (12 atoms, 378 k-points, bands at 160 k-points, spin-polarised): 1.9 min on 16 vCPUs (AMD EPYC).", "Together these used 3.5 vCPU-hours."]}}